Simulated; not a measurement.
{"formula": "TiRuZn", "space_group": "I4mm", "property": "orbital make-up of the electronic states", "method": {"name": "r²SCAN, with Löwdin's projections of the states", "program": "our DFT code", "known_error": "In our tests on 61 crystals, our DFT code and VASP agreed within 0.05 eV on a centre and 1 point on a share nine times in ten, but another choice of orbitals often changes a share by 10 to 60% of itself, and typically moves a centre by 0.1 eV, or by 0.3 for an early metal's d and 0.7 for a metal's p."}, "notes": ["Our DFT code projects the states on free atoms' orbitals, made orthogonal by Löwdin's method, and our own script averages over energy, so counts and shares are approximate.", "A shell's centre is the mean energy of the middle 80% of its filled states, over all its element's atoms, and its marks are the means around their 10% and 90% points. Its count includes its share of the bonds, so a formally empty shell has one too.", "In our tests against measurement (in arXiv:1505.05245 and arXiv:2007.11150), r²SCAN put the d states of Zn and Cd 1.6 to 3.2 eV too high.", "Energies are from the valence-band top, and states are counted down to −12 eV, or −17 for Ti 3d and Zn 3d. A shell may have gaps between its marks, so its centre is a mean and needn't be a level. Weight in a distant band can pull a mark far out, and the centre too.", "The shares of the highest filled and the lowest empty state are means over any states that are degenerate with them. Those within 0.3 eV can differ, since a flatter band nearby can outweigh that state.", "The remaining notes are on the crystal's structure and ground state.", "In an intermetallic compound, boride, carbide or silicide of a transition metal, the gap in r²SCAN can be too wide as well as too narrow."], "caution": "Some of these results are doubtful; see the notes after them.", "values": {"filled_shells": {"Ti 3d": {"electrons_per_atom": 2.9, "centre_eV": -2.34, "lower_mark_eV": -4.8, "upper_mark_eV": -0.7}, "Ru 4d": {"electrons_per_atom": 7.6, "centre_eV": -2.71, "lower_mark_eV": -4.6, "upper_mark_eV": -1.4}, "Zn 3d": {"electrons_per_atom": 9.9, "centre_eV": -7.48, "lower_mark_eV": -7.7, "upper_mark_eV": -7.2}}, "shares_within_0.3_eV_of_the_valence_band_top_percent": {"Ti 3d": 18, "Ru 4d": 12, "the rest": 70}, "shares_within_0.3_eV_of_the_conduction_band_bottom_percent": {"Ti 3d": 63, "Ru 4d": 27, "Zn 3d": 1, "the rest": 9}, "shares_of_the_highest_filled_state_percent": {"Ti 3d": 11, "Ru 4d": 8, "the rest": 81}, "shares_of_the_lowest_empty_state_percent": {"Ti 3d": 64, "Ru 4d": 28, "Zn 3d": 1, "the rest": 6}}, "structure": {"cell": {"a": 3.178, "c": 8.524}, "sites": [["Ti", "2a", 0, 0, 0], ["Ru", "2a", 0, 0, 0.351], ["Zn", "2a", 0, 0, 0.6798]], "relaxed_in": "r²SCAN", "starting_structure": "a calculated one from the Alexandria database"}, "ground_state": {"method": "r²SCAN", "program": "our DFT code", "energy_above_hull_meV_per_atom": 68, "magnetic_order": "none"}, "notes_on_the_results": {"notes": ["The rest of the states lies in shells that aren't named, such as most elements' outer s, or in no orbital, as between the atoms. At the valence-band top it is so large that the named shells are a poor description. Most metals' empty p shells aren't projected on, so their neighbours' counts and shares take in part of that weight."]}, "run_times": {"this_property": ["Our DFT code, r²SCAN single point with density of states (3 atoms, 10×10×10 k-mesh, 19×19×19 k-mesh for the density of states): 27 s on 4 vCPUs (AMD EPYC)."]}}